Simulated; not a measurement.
{"formula": "W18O49", "space_group": "P2/m", "property": "relaxed structure and ground state", "method": {"name": "HSEsol", "program": "dft", "in_general": "The crystal is relaxed with density functional theory in a plane-wave PAW code, using HSEsol, a hybrid of PBEsol with a quarter of exact exchange at short range, with spin. DFT starts from a learned potential's guess (PET-MAD or PET-OMat) where that lies near the starting structure, and from the starting structure too where the guess goes far. A few collinear magnetic orders are tried wherever a moment survives, and the relaxation keeps the starting symmetry unless such an order lowers it. All this is at 0 K, for perfectly ordered crystals, without zero-point energy, spin–orbit coupling, a Hubbard U or long-range dispersion forces. Here r²SCAN relaxes each crystal first and searches its magnetic orders. HSEsol then relaxes it again on a coarser k-mesh, and its energy is corrected to the usual mesh by the change that r²SCAN shows between the two. In HSE06, where we tested it, that leaves an error of about 2 meV per atom in an insulator, and up to 20 in a metal. Where both functionals give a crystal no moments and a gap of over 0.15 eV, and r²SCAN shows that the coarser mesh displaces its structure, that is corrected in the same way.", "caveats": ["HSEsol keeps HSE06's screening length, which HSE06's authors chose partly by its agreement with 13 solids' measured band gaps.", "This is the oxide that is also written WO₂.₇₂."]}, "notes": ["HSEsol began from r²SCAN's result, and ran on a coarser k-mesh. Its energy is corrected to the usual mesh by the change that r²SCAN shows between the two, which in a metal leaves it uncertain by 5 to 20 meV per atom."], "values": {"volume_Å3_per_atom": 12.87, "density_g_per_cm3": 7.88, "formation_energy_eV_per_atom": -2.157, "band_gap_eV": 0.0, "magnetic_order": "ferrimagnetic", "net_spin_moment_μB_per_formula_unit": 0.33, "largest_atomic_spin_moment_μB": 0.07}, "structure": {"cell": {"a": 13.949, "b": 3.754, "c": 17.583, "beta": 110.55}, "sites": [["W", "2m", 0.0239, 0, 0.7754], ["W", "2m", 0.0698, 0, 0.5718], ["W", "2m", 0.1239, 0, 0.0864], ["W", "2m", 0.2009, 0, 0.4135], ["W", "2m", 0.2449, 0, 0.7554], ["W", "2m", 0.2846, 0, 0.9529], ["W", "2m", 0.3527, 0, 0.2782], ["W", "2m", 0.3675, 0, 0.6279], ["W", "2m", 0.4938, 0, 0.8584], ["O", "1a", 0, 0, 0], ["O", "2m", 0.0367, 0, 0.1505], ["O", "2m", 0.0848, 0, 0.4631], ["O", "2m", 0.0924, 0, 0.3129], ["O", "2m", 0.0963, 0, 0.6931], ["O", "2m", 0.1739, 0, 0.8401], ["O", "2m", 0.2063, 0, 0.015], ["O", "2m", 0.2354, 0, 0.1873], ["O", "2m", 0.2242, 0, 0.6358], ["O", "2m", 0.2903, 0, 0.3573], ["O", "2m", 0.3042, 0, 0.518], ["O", "2m", 0.353, 0, 0.8676], ["O", "2m", 0.3812, 0, 0.7445], ["O", "2m", 0.4197, 0, 0.1943], ["O", "2m", 0.4115, 0, 0.0358], ["O", "2m", 0.4963, 0, 0.3523], ["O", "2n", 0.0318, 0.5, 0.7765], ["O", "2n", 0.072, 0.5, 0.5753], ["O", "2n", 0.1271, 0.5, 0.0864], ["O", "2n", 0.1979, 0.5, 0.4169], ["O", "2n", 0.2447, 0.5, 0.7562], ["O", "2n", 0.2843, 0.5, 0.9473], ["O", "2n", 0.3577, 0.5, 0.2804], ["O", "2n", 0.3648, 0.5, 0.6301], ["O", "2n", 0.4845, 0.5, 0.861]], "relaxed_in": "HSEsol", "starting_structure": "a calculated one from the Materials Project", "before_relaxation": {"space_group": "P2/m", "cell": {"a": 14.199, "b": 3.859, "c": 18.287, "beta": 109.71}, "sites": [["W", "2m", 0.0254, 0, 0.7766], ["W", "2m", 0.083, 0, 0.5834], ["W", "2m", 0.1252, 0, 0.0849], ["W", "2m", 0.1921, 0, 0.4176], ["W", "2m", 0.2537, 0, 0.7605], ["W", "2m", 0.2865, 0, 0.9506], ["W", "2m", 0.3449, 0, 0.2797], ["W", "2m", 0.3725, 0, 0.6277], ["W", "2m", 0.4998, 0, 0.8568], ["O", "1a", 0, 0, 0], ["O", "2m", 0.0289, 0, 0.146], ["O", "2m", 0.0738, 0, 0.4687], ["O", "2m", 0.0862, 0, 0.312], ["O", "2m", 0.105, 0, 0.6998], ["O", "2m", 0.1756, 0, 0.8413], ["O", "2m", 0.2067, 0, 0.0231], ["O", "2m", 0.2267, 0, 0.1898], ["O", "2m", 0.2336, 0, 0.6398], ["O", "2m", 0.2896, 0, 0.3589], ["O", "2m", 0.3081, 0, 0.5215], ["O", "2m", 0.3619, 0, 0.8711], ["O", "2m", 0.3891, 0, 0.7455], ["O", "2m", 0.4115, 0, 0.1961], ["O", "2m", 0.4145, 0, 0.0414], ["O", "2m", 0.4882, 0, 0.3512], ["O", "2n", 0.0338, 0.5, 0.7772], ["O", "2n", 0.0812, 0.5, 0.5835], ["O", "2n", 0.1251, 0.5, 0.0878], ["O", "2n", 0.1899, 0.5, 0.4208], ["O", "2n", 0.2527, 0.5, 0.7606], ["O", "2n", 0.2853, 0.5, 0.9495], ["O", "2n", 0.3498, 0.5, 0.2793], ["O", "2n", 0.3721, 0.5, 0.6322], ["O", "2n", 0.4906, 0.5, 0.8563]]}}, "measured": ["Measured at an unlisted temperature: a = 14.028 Å, b = 3.783 Å, c = 17.704 Å and β = 110.59° (Lamire et al., Revue de Chimie Minerale 24, 369, 1987; COD 1001678). The relaxed volume is 2.0% smaller. In the measured cell, the relaxed fractional coordinates put every atom within 0.06 Å of its measured place."], "notes_on_the_results": {"notes": ["Relaxed W₁₈O₄₉: space group P2/m, 67 atoms in the primitive cell, 12.87 Å³ per atom, 7.88 g/cm³", "Neighbours: W1, W3, W4, W6, W7, W8 and W9 have 6 O at 1.76 to 2.09 Å [WO₆ octahedron, uneven bonds, angles 69 to 107°]. W2 has 6 O at 1.88 to 2.05 Å and 1 W at 2.59 Å [WO₆ octahedron, angles 70 to 100°]. W5 has 7 O at 1.88 to 2.06 Å [WO₇ pentagonal bipyramid]. O1, O2, O4, O7, O8, O10, O11, O15, O17, O18, O19, O20, O21, O22, O23, O24 and O25 have 2 W at 1.78 to 1.98 Å (158 to 180° apart). O3, O5, O6 and O12 have 3 W at 1.98 to 2.09 Å. O9 has 3 W (1 at 2.02 and 2 at 2.05 Å). O13 has 3 W (1 at 1.98, 1 at 1.99 and 1 at 2.07 Å). O14 has 2 W at 1.76 and 2.00 Å (166° apart). O16 has 2 W at 1.81 and 1.97 Å (152° apart).", "DFT ends in this structure both from the starting structure and from a learned potential's guess. Those two relaxations were in r²SCAN, from whose result HSEsol went on.", "Formation energy: −2.157 eV per atom, from bcc W (space group Im-3m) and O₂ molecules.", "Magnetism: ferrimagnetic, with a net moment of 0.33 μB per formula unit (μ₀M = 0.005 T). Spins are parallel out to 6.19 Å, and opposed in all of the W2–W9 pairs at 6.28 Å and in all of the W2–W6 pairs at 6.31 Å. The pairs that O bridges at over 140° are W–O–W at 3.66 to 3.83 Å (141 to 176°), all parallel. The moments within atomic spheres, whose radii are about 0.4 of each atom's shortest bond and so grow with it, are W2 −0.05, W6 0.07, W9 0.07 μB. r²SCAN gives smaller moments or none. These came from a start with parallel high spins in HSEsol. Opposed spins of that size weren't tried, so they may lie lower.", "r²SCAN had relaxed the crystal to 13.17 Å³ per atom.", "Band gap (HSEsol): none, so it is a metal."]}, "run_times": {"this_calculation": ["The learned potential PET-MAD, first guess at the structure, which DFT may not use (67 atoms): 29 s on 4 vCPUs (Intel Xeon).", "r²SCAN single point, 18 runs (67 atoms): from 13 s (24 k-points, light settings) to 4.4 min (24 k-points, spin-polarised, light settings) on 16 vCPUs, summing to 24 min.", "r²SCAN single point (67 atoms, 6 k-points): 23 s on 4 vCPUs (AMD EPYC).", "r²SCAN relaxation, 3 runs (67 atoms): from 2.2 min (54 k-points, 7 steps) to 3.4 min (21 k-points, spin-polarised, 11 steps) on 16 vCPUs, summing to 8.6 min.", "r²SCAN single point, 2 runs (67 atoms, 24 k-points, spin-polarised, light settings): 3.2 to 9.8 min each on 16 vCPUs.", "r²SCAN+U single point, 25 runs (67 atoms): from 17 s (24 k-points, light settings) to 10 min (24 k-points, spin-polarised, light settings) on 16 vCPUs, summing to 86 min.", "r²SCAN+U search for the lowest filling of the orbitals, 2 runs (67 atoms, 4 k-points, spin-polarised, light settings): 6.8 to 13 min each on 16 vCPUs (Intel Xeon).", "r²SCAN+U single point, 3 runs (67 atoms, spin-polarised, light settings): from 69 s (6 k-points) to 28 min (24 k-points) on 16 vCPUs, summing to 34 min.", "HSEsol single point, 4 runs (67 atoms, 6 k-points): from 6.2 min to 26 min (spin-polarised) on 32 vCPUs, summing to 63 min.", "PBEsol+U single point, 2 runs (67 atoms, 4 k-points, spin-polarised): 89 to 96 s each on 4 vCPUs (Intel Xeon).", "PBEsol+U search for the lowest filling of the orbitals (67 atoms, 4 k-points, spin-polarised, light settings): 2.1 min on 16 vCPUs (AMD EPYC).", "HSEsol relaxation, 2 runs (67 atoms, 6 k-points, 8 steps): 38 min and 47 min (spin-polarised) on 32 vCPUs.", "Together these used 130 vCPU-hours."]}}